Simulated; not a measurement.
{"what": "Modifying a surface, as before an etch: added O, on bare Nb(100)", "coverage": "6 O atoms in the cell, which is 6.9 per nm², or 3/4 for each (1×1) cell of the unreconstructed face", "series": "The coverage changes, through 1, 2, 4, 6, 8, 12, 16 and 24 in the cell.", "method": "Plane-wave PAW DFT in our DFT code, with a smooth cutoff centred on 570 eV, a shifted 4×4 mesh, a dipole correction, and Gaussian smearing of 0.2 eV, extrapolated to zero. Slabs and gases were relaxed in r²SCAN+rVV10. RPBE and rev-vdW-DF2 are single points on the r²SCAN+rVV10 structures and lattice, and of those only rev-vdW-DF2 has dispersion. The cell keeps the untreated lattice, so a modified layer can be strained. Energies have no zero-point, thermal or spin–orbit terms, and none is a barrier. Each slab's energy had a search for lower electronic states, spin-polarised ones included. Each gas is the lowest of a few shapes, in each functional's own lowest spin, which needn't be the measured ground state.", "starting_surface": "Nb₅₆, over 86.8 Å². The slab was cut from the bulk crystal, with 7 atomic layers. The lowest 2 are held at the bulk's places.", "search": "Basin hopping with short anneals, on the learned potentials PET-MAD-XS and PET-MAD-S (1.6), which have no spin, tried 7,998 structures, with the added atoms on the surface, in its bonds and beneath it. The lowest structures at a lower coverage (repeated at other sites) were also tried here, first on a learned potential. The surface's own atoms could move, but none was added or lost. A structure didn't count if a molecule had come off, if two like added atoms had bonded, if one lay among the held atoms, or if it stood over 6 Å above the starting top. DFT calculated 13 of them and relaxed 9, with PET-MAD-S choosing the optimiser's steps. 4 others went uncalculated, for want of time. The lowest in this cell needn't be the real surface's form, nor one that it can reach.", "known_errors": "This kind's check against measurements passed for structures, and missed for energies and levels. In r²SCAN+rVV10, 25 bond lengths of adatoms on metals, Si and Ge were off by a mean 1.3% (0.03 Å), and the commonest site was right in all 30 layers, though for I on Ni(100) the lowest structure was a rebuilt one, and not the measured overlayer. It overbound H, O, Cl and I on metals by a mean 12% of the bond to the free atom (0.41 eV in 14 cases, against a mark of 8%), and by 28% in the four with a halogen. On those 14, rev-vdW-DF2 erred by 12% and RPBE by 5%. They take the lowest calculated coverage, which can be below the measured one. In r²SCAN+rVV10, eight changes of a work function, ionisation energy or electron affinity were off by a mean 38% (0.51 eV, against a mark of 25%), and 11 of 12 measured signs were right. The largest error was 87% (2.6 eV), for O on diamond, where the search found a rebuilt layer that the real surface needn't have. Against nine measured enthalpies of reactions among main-group gases, the bare electronic energies were off by a mean 2% (0.16 eV) in r²SCAN+rVV10, 8% in RPBE, 5% in rev-vdW-DF2 and 2% in HSE06. Against four of tungsten's fluorides, which also lack spin–orbit coupling, r²SCAN+rVV10 overbound by a mean 7% (0.9 eV). Removal energies haven't been checked against measurements, and aren't etch rates. They can jump by several eV between coverages, with how well the hole heals. Of about 1,600 whose remaining atoms another calculation also reached, a fifth were over 10% lower with the rest in its lowest known form. RPBE's removal energies can be far below the others'. In one test each on Si, TiN and HfO₂, relaxing the slabs in RPBE at its own volume raised them by 1, 5 and 19% (up to 0.65 eV), which closed under a fifth of that difference. A second search, twice as hard and from another seed, ended over 0.05 eV a cell above or below the first in 3 of 78 plain overlayers, and in 33 of 76 rebuilt layers. Those 33 differed by a median 3% of the mean reaction energy (0.04 eV), and four by over 10%. On the same structures and one k-point, VASP differed from our DFT code by a mean 0.7% in both 173 reaction energies (0.01 eV) and 100 removal energies (0.03 eV).", "doubts": ["Some of these results are doubtful; see the notes after them."], "lowest_structure_in_r²SCAN+rVV10": "The added atoms lie on the surface, and break none of its back bonds. New bonds among the surface's own atoms: 2 Nb–Nb.", "reaction_energies_eV (negative is downhill)": [{"reaction": "1/2 O₂(g) → O(surface)", "mean_from_the_starting_surface": {"r²SCAN+rVV10": -5.33, "RPBE": -4.49, "rev-vdW-DF2": -5.08}, "methods_on_its_sign": "they agree", "mean_from_4_to_6_in_the_cell": {"r²SCAN+rVV10": -5.13, "RPBE": -4.26, "rev-vdW-DF2": -4.85}}, {"reaction": "O(g) → O(surface)", "mean_from_the_starting_surface": {"r²SCAN+rVV10": -8.16, "RPBE": -7.38, "rev-vdW-DF2": -8.16}, "methods_on_its_sign": "they agree"}, {"reaction": "H₂O(g) → O(surface) + H₂(g)", "mean_from_the_starting_surface": {"r²SCAN+rVV10": -2.84, "RPBE": -2.13, "rev-vdW-DF2": -2.65}, "methods_on_its_sign": "they agree"}], "taking_off_an_atom": {"about": "The energy to take one atom of the surface into the gas, alone or with ligands from within 5 Å. PET-MAD-S ranked up to 12 unlike atoms that have enough within that reach, mostly with only their own and the nearest others, and DFT relaxed what the easiest of those left behind. That had no further search, so each value is an upper bound on its reaction's energy in this cell. A lone atom was taken from a modified site. Bonds and moves are net changes, since a like atom can drop into the hole. Only these products were tried.", "from_this_surface": [{"leaves_as": "Nb(g)", "its_unpaired_electrons_in_r²SCAN+rVV10": 5, "energy_eV": {"r²SCAN+rVV10": 7.34, "RPBE": 6.58, "rev-vdW-DF2": 7.87}, "methods_on_the_sign": "they agree", "bonds_cut": {"Nb–Nb": 6, "Nb–O": 2}, "atoms_tried": 5, "largest_move_of_the_rest_Å": 0.19}, {"leaves_as": "NbO₂(g)", "its_unpaired_electrons_in_r²SCAN+rVV10": 1, "energy_eV": {"r²SCAN+rVV10": 9.51, "RPBE": 6.96, "rev-vdW-DF2": 8.82}, "methods_on_the_sign": "they agree", "bonds_cut": {"Nb–Nb": 6, "Nb–O": 7}, "its_ligands": "It had 2 of its 2 ligands already.", "atoms_tried": 9, "largest_move_of_the_rest_Å": 0.39, "doubts": ["Some of these results are doubtful; see the notes after them."], "with_the_rest_in_its_lowest_known_form": {"about": "Another calculation reached a lower structure of the remaining atoms, by taking Nb off the surface with added O (4 in the cell). Getting there from this one may take several hops, which weren't calculated.", "energy_eV": {"r²SCAN+rVV10": 8.65, "RPBE": 6.09, "rev-vdW-DF2": 7.89}}, "notes_on_the_results": {"doubts": ["It's magnetic in r²SCAN+rVV10 (2.4 μB over all atoms) but hardly or not at all in RPBE, so that may be r²SCAN's known excess of magnetism."]}}], "from_the_starting_surface": [{"leaves_as": "Nb(g)", "its_unpaired_electrons_in_r²SCAN+rVV10": 5, "energy_eV": {"r²SCAN+rVV10": 7.13, "RPBE": 6.56, "rev-vdW-DF2": 7.65}, "methods_on_the_sign": "they agree", "bonds_cut": {"Nb–Nb": 4}, "atoms_tried": 3, "largest_move_of_the_rest_Å": 0.21, "doubts": ["Some of these results are doubtful; see the notes after them."], "notes_on_the_results": {"doubts": ["It's magnetic in r²SCAN+rVV10 (2.5 μB over all atoms) but hardly or not at all in RPBE, so that may be r²SCAN's known excess of magnetism."]}}]}, "the_modified_layer": {"about": "All in r²SCAN+rVV10, as means over each group. For the surface's own atoms, two numbers are the values before and after the modification. Bonds are judged by distance. A back bond joins two of the starting surface's atoms, other than H and terminal groups, and counts as broken once it's 25% longer or another atom has gone into it. ICOHP (more negative for a stronger covalent bond, and not a bond energy) and the bond order ICOBI come from our DFT code's own, still provisional projection, and compare only between bonds of the same elements. Bader's charges are left out where their basins are in doubt. Löwdin's depend on the projection, and show only trends.", "added_atoms": [{"atoms": "2 O, bonded to 4 Nb", "height_over_those_Å": 0.76, "Bader_charge_e": -1.29, "Löwdin_charge_e": -0.62, "O–Nb": {"length_Å": 2.108, "range_Å": [2.01, 2.25], "ICOHP_eV": -3.66, "ICOBI": 0.46}}, {"atoms": "2 O, bonded to 5 Nb", "height_over_those_Å": 0.84, "Bader_charge_e": -1.36, "Löwdin_charge_e": -0.67, "O–Nb": {"length_Å": 2.185, "range_Å": [2.14, 2.3], "ICOHP_eV": -2.87, "ICOBI": 0.36}}, {"atoms": "2 O, bonded to 3 Nb", "height_over_those_Å": 1.17, "Bader_charge_e": -1.24, "Löwdin_charge_e": -0.65, "O–Nb": {"length_Å": 2.097, "range_Å": [1.96, 2.37], "ICOHP_eV": -4.37, "ICOBI": 0.59}}], "lowest_and_highest_added_atom_over_the_starting_top_Å": [0.14, 0.82], "mean_distance_to_the_nearest_like_added_atom_Å": {"O": 3.03}, "the_surface's_atoms": [{"atoms": "2 Nb, bonded to 1 O of the added atoms", "rise_Å": -0.19, "Bader_charge_e": [0.01, 0.13], "change_of_Löwdin_charge_e": 0.08, "back_bonds_an_atom": {"before": 8.0, "kept": 8.0}, "kept_back_bonds": {"to": "Nb", "length_Å": [2.797, 2.77], "ICOHP_eV": [-2.04, -1.93], "ICOBI": [0.54, 0.494]}}, {"atoms": "11 Nb, bonded to 2 O of the added atoms", "rise_Å": 0.13, "Bader_charge_e": [-0.07, 0.6], "change_of_Löwdin_charge_e": 0.37, "back_bonds_an_atom": {"before": 5.6, "kept": 5.6, "new": {"Nb": 1.1}}, "kept_back_bonds": {"to": "Nb", "length_Å": [2.799, 2.925], "ICOHP_eV": [-2.07, -1.53], "ICOBI": [0.593, 0.437]}}], "broken_back_bonds_in_the_cell": 0, "the_cell's_net_and_summed_absolute_moments_μB": {"before": [0.0, 4.4]}}, "levels_eV": {"work_function_before_and_after": {"r²SCAN+rVV10": [3.66, 3.18], "RPBE": [3.42, 2.98], "rev-vdW-DF2": [3.86, 3.48]}, "its_change": {"r²SCAN+rVV10": -0.48, "RPBE": -0.44, "rev-vdW-DF2": -0.39}}, "other_structures": {"others_that_r²SCAN+rVV10_relaxed_to_within_0.01_to_0.2_eV_a_cell": 1, "some_with_other_sites_or_bonds (which needn't be the next lowest)": [{"r²SCAN+rVV10_energy_above_this_one_eV_a_cell": 0.06, "added_atoms": "3 O bonded to 4 Nb; 1 O bonded to 2 Nb; 1 O bonded to 3 Nb; 1 O bonded to 5 Nb. Broken bonds of the surface's own: 0."}, {"r²SCAN+rVV10_energy_above_this_one_eV_a_cell": 1.29, "added_atoms": "6 O bonded to 4 Nb. Broken bonds of the surface's own: 0."}]}, "structure": {"about": "Relaxed in r²SCAN+rVV10, in Cartesian Å, and without its 32 deepest atoms.", "cell": [[9.317, 0.0, 0.0], [0.0, 9.317, 0.0], [0.0, 0.0, 29.0]], "added": ["O 5.24 8.75 12.52", "O 8.75 5.24 12.52", "O 4.87 4.87 12.35", "O 9.12 9.12 12.35", "O 1.20 3.48 11.85", "O 3.48 1.20 11.85"], "others": ["Nb 9.25 1.92 11.87", "Nb 1.92 9.25 11.87", "Nb 4.75 2.75 11.87", "Nb 2.75 4.74 11.87", "Nb 7.04 9.16 11.85", "Nb 9.16 7.04 11.85", "Nb 6.95 4.83 11.85", "Nb 4.84 6.95 11.85", "Nb 4.58 0.09 10.35", "Nb 0.10 4.58 10.35", "Nb 2.34 7.00 10.31", "Nb 7.00 2.34 10.31", "Nb 2.34 2.34 10.27", "Nb 7.00 7.00 10.16", "Nb 9.30 9.29 10.07", "Nb 4.70 4.70 10.07", "Nb 0.04 6.96 8.60", "Nb 7.03 4.64 8.60", "Nb 4.64 7.03 8.60", "Nb 6.96 0.04 8.60", "Nb 0.00 2.35 8.59", "Nb 2.32 4.67 8.59", "Nb 2.35 9.32 8.59", "Nb 4.67 2.32 8.59"]}, "notes_on_the_results": {"doubts": ["Of the starting surface: It's magnetic in r²SCAN+rVV10 (4.4 μB over all atoms) but hardly or not at all in RPBE, so that may be r²SCAN's known excess of magnetism."]}, "run_times": ["r²SCAN+rVV10 relaxation of the starting surface in our DFT code, with other functionals' single points (56 atoms): 2,202 s on 32 vCPUs (AMD EPYC).", "r²SCAN+rVV10 relaxations of a gas in our DFT code, with other functionals' single points, 6 runs (1 to 3 atoms): 29 to 966 s each on 8 vCPUs (AMD EPYC, Intel Xeon).", "relaxations with the treatment undone, on the learned potential PET-MAD-S (1.6): 39 s on 32 vCPUs (AMD EPYC 9755).", "r²SCAN+rVV10 relaxations of the surfaces that products leave behind, in our DFT code, with other functionals' single points, 2 runs (55 to 61 atoms): 3,825 to 8,619 s each on 32 vCPUs (Intel Xeon 6975P-C).", "basin hopping on the learned potentials PET-MAD-XS and PET-MAD-S (1.6), 2 runs (62 atoms): 768 to 799 s each on 16 vCPUs (AMD EPYC).", "r²SCAN+rVV10 relaxations of a coverage's candidates in our DFT code, with other functionals' single points, 2 runs (62 atoms): 11,504 to 19,602 s each on 32 vCPUs (AMD EPYC 9755, Intel Xeon).", "relaxations with a learned potential, and not DFT (62 atoms): 1 s on one shared H100."]}